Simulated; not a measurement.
{"formula": "C7H5Cl5OTi", "space_group": "P-1", "property": "spin–orbit splittings at the band edges", "method": {"name": "r²SCAN with spin–orbit coupling", "program": "dft", "known_error": "In our tests on 11 semiconductors with no atom heavier than tellurium, r²SCAN's split-off energies were typically 5% under the measured ones (in Carrier and Wei, arXiv:cond-mat/0403409), while its gaps are usually too narrow, and its spin splittings have had only one test against measurement (Sakano et al., arXiv:1205.3005)."}, "notes": ["The bands, and so the gap, were made self-consistent with spin–orbit coupling, with no atom moved.", "The crystal has an inversion, which with time reversal keeps every level twofold, so no band's spins are split.", "Coordinates of k are in the reciprocal axes of the conventional cell.", "The remaining notes are on the crystal's structure and ground state.", "In a crystal of molecules, the gap in r²SCAN+rVV10 was typically 35 to 45% narrower than by G₀W₀ in our tests."], "values": {"r²SCAN_gap_without_the_coupling_eV": 2.28, "r²SCAN_gap_with_the_coupling_eV": 2.27, "valence_top_at": "near k = (−0.08, 0.46, 0.33)", "conduction_bottom_at": "near k = (0.04, 0.33, 0.08)", "valence_spin_splitting_meV": 0, "valence_spin_splitting_coefficient_α_eV_Å": 0, "conduction_spin_splitting_meV": 0, "conduction_spin_splitting_coefficient_α_eV_Å": 0}, "structure": {"cell": {"a": 8.116, "b": 8.806, "c": 9.329, "alpha": 64.35, "beta": 77.73, "gamma": 72.7}, "sites": [["Ti", "2i", 0.0541, 0.3137, 0.4308], ["H", "2i", 0.1226, 0.7421, 0.0618], ["H", "2i", 0.1557, 1.0139, 0.829], ["H", "2i", 0.2978, 0.1255, 0.1283], ["H", "2i", 0.3296, 0.3961, 0.8953], ["H", "2i", 0.4457, 0.0798, 0.7364], ["C", "2i", 0.2484, 0.7726, 0.0187], ["C", "2i", 0.2675, 0.9243, 0.8898], ["C", "2i", 0.3631, 0.5041, 0.2364], ["C", "2i", 0.3938, 0.657, 0.0976], ["C", "2i", 0.4243, 0.1547, 0.086], ["C", "2i", 0.4309, 0.9608, 0.8377], ["C", "2i", 0.4418, 0.3063, 0.9556], ["O", "2i", 0.2227, 0.4647, 0.2733], ["Cl", "2i", 0.0278, 0.6891, 0.7817], ["Cl", "2i", 0.143, 0.392, 0.6253], ["Cl", "2i", 0.1457, 0.8068, 0.3841], ["Cl", "2i", 0.2705, 0.0814, 0.4854], ["Cl", "2i", 0.4688, 0.6232, 0.6454]], "relaxed_in": "r²SCAN+rVV10", "starting_structure": "a measured one from the Crystallography Open Database"}, "ground_state": {"method": "r²SCAN+rVV10", "program": "dft", "energy_above_hull_meV_per_atom": 150, "magnetic_order": "none"}, "notes_on_the_results": {"notes": ["Without the coupling, neither edge is a threefold level that lies clear of the other bands, so no split-off energy is given."]}, "run_times": {"this_property": ["r²SCAN single point, 2 runs (38 atoms): 8 s (3×3×3 k-mesh) and 22 s (80 k-points) on 16 vCPUs (AMD EPYC).", "r²SCAN single point with band energies, 3 runs (38 atoms, 3×3×3 k-mesh): from 12 s (bands at 15 k-points) to 23 s (bands at 93 k-points) on 16 vCPUs (AMD EPYC), summing to 49 s.", "r²SCAN+SOC single point with band energies (38 atoms, 3×3×3 k-mesh, with a search for the band edges over many further k-points): 28 s on 16 vCPUs (AMD EPYC).", "Together these used 29 vCPU-minutes."]}}